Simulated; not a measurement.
{"formula": "NaAgPdCl6", "space_group": "P4_2nm", "property": "band gap", "method": {"name": "HSE06, without phonons or spin–orbit coupling, but for the values that name the coupling", "program": "dft", "known_error": "We have no test on such crystals, and in our tests on nine compounds of Pd, Pt or Ir without moments, none an oxide, fluoride or chloride, HSE06 missed the measured gap by 0.3 eV on average, either way."}, "notes": ["HSE06's band edges were sought on its k-mesh, at points where the ground state's bands lie at or near their edges, and where its own levels pointed to a narrower gap. So a place that symmetry doesn't fix is usually taken from those bands, and is only rough.", "Coordinates of k are in the reciprocal axes of the conventional cell."], "structure": {"cell": {"a": 6.109, "c": 11.471}, "sites": [["Na", "2a", 0, 0, 0], ["Ag", "2a", 0, 0, 0.3216], ["Pd", "2a", 0, 0, 0.6641], ["Cl", "4c", 0.1822, 0.1822, 0.5118], ["Cl", "4c", 0.1912, 0.1912, 0.8095], ["Cl", "4c", 0.226, 0.226, 0.1704]], "relaxed_in": "r²SCAN", "starting_structure": "a calculated one from the Alexandria database"}, "values": {"band_gap_eV": 1.31, "gap_type": "indirect", "valence_top_at": "near k = (0.4, 0, 0)", "conduction_bottom_at": "A", "least_direct_gap_eV": 1.34, "least_direct_gap_at": "A", "band_gap_with_spin_orbit_eV": 1.31}, "ground_state": {"method": "r²SCAN", "program": "dft", "energy_above_hull_meV_per_atom": 31, "band_gap_eV": 0.62, "magnetic_order": "none"}, "notes_on_the_results": {"notes": ["Spin–orbit coupling doesn't change the gap in r²SCAN on this structure, and so is taken not to change HSE06's."]}, "run_times": {"this_property": ["HSE06 single point with band energies (18 atoms, 75 k-points, bands at 7 k-points): 87 s on 16 vCPUs (Intel Xeon).", "r²SCAN+SOC single point with band energies (18 atoms, 75 k-points, with a search for the band edges over many further k-points): 96 s on 16 vCPUs (Intel Xeon).", "Together these used 49 vCPU-minutes.", "Of these, the runs added for a study of the band edges with spin–orbit coupling (methods run: r²SCAN+SOC) used 26 vCPU-minutes.", "A calculation may also rest on runs that weren't added for it."]}}